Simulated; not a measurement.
{"formula": "Rb3Tm2Cu4Br13", "space_group": "Pn-3", "property": "refractive index and optical absorption", "method": {"name": "r²SCAN+rVV10 by independent particles, moved to HSE06's gap, without excitons, local fields, phonons or spin–orbit coupling", "program": "our DFT code", "known_error": "We have no test with 4f electrons held in the core, and in our tests on 54 other crystals with direct gaps over 1.2 eV, it missed the refractive index measured below the gap by 3% on average."}, "notes": ["The 4f electrons of Tm are held in the core, so every transition from or to them is missing, and the real crystal can absorb light below these onsets.", "The onsets share the error of HSE06's gap. In our tests on 80 compounds of Cu or Ag, HSE06 missed the measured gap by 0.35 eV on average, and was usually too narrow.", "The remaining notes are on the crystal's structure and ground state.", "Tm is calculated as trivalent, with its 4f electrons held in the core, so their moment and levels are left out. Its PAW file is pslibrary's, regenerated with an added f projector that was set by agreement with VASP.", "r²SCAN+rVV10 puts Cu's and Ag's filled d levels too high, so such a compound's gap is typically 1 to 2 eV too narrow, and can close."], "structure": {"origin_choice": 2, "cell": {"a": 10.889}, "sites": [["Rb", "6d", 0.25, 0.75, 0.75], ["Tm", "4b", 0, 0, 0], ["Cu", "8e", 0.3781, 0.3781, 0.3781], ["Br", "2a", 0.25, 0.25, 0.25], ["Br", "24h", 0.0146, 0.2503, 0.9733]], "relaxed_in": "r²SCAN+rVV10", "starting_structure": "a measured one from the Crystallography Open Database"}, "values": {"refractive_index_at_long_wavelengths": 1.88, "electronic_permittivity": 3.53, "refractive_index_at_589_nm": 1.93, "abbe_number": 24, "onset_of_direct_absorption_at_1_per_μm_eV": 3.79, "onset_above_band_gap_eV": 0.04, "onset_of_direct_absorption_at_10_per_μm_eV": 4.07, "direct_absorption_at_589_nm_per_μm": 0, "efficiency_of_an_ideal_solar_cell_0.5_μm_thick_by_direct_absorption_percent": 0.3}, "ground_state": {"method": "r²SCAN+rVV10", "program": "our DFT code", "energy_above_hull_meV_per_atom": 10, "magnetic_order_without_4f_moments": "none"}, "notes_on_the_results": {"notes": ["Every transition is moved up by 1.30 eV, which makes the least direct gap 3.75 eV, as in HSE06. That is also its band gap.", "The transition across r²SCAN+rVV10's least direct gap, at Γ, is allowed: its Kane energy 2|p|²/m is 1.29 eV, as a mean over polarisations. That is summed over the 3 transitions within about 0.03 eV of the lowest.", "Up to 11 eV, the mean ε₂, smoothed by 0.1 eV, has peaks of 2.2 at 4.8 eV, 4.1 at 7.1 eV and 6.1 at 9.8 eV.", "The remaining notes are on the crystal's structure and ground state.", "r²SCAN binds monovalent Cu in halides too weakly against divalent Cu and the metal, by 0.3 to 0.5 eV for each Cu atom in our tests against measurement. So it makes the real CuCl, CuBr and CuI unstable, and halides with less Cu too stable. Tm's empty 4f level may really lie below the conduction band, and narrow the gap."]}, "run_times": {"this_property": ["Our DFT code, HSE06 single point with band energies (44 atoms, 4 k-points, bands at 2 k-points): 3.6 min on 32 vCPUs (AMD EPYC).", "Our DFT code, r²SCAN+rVV10 single point with independent-particle optics (44 atoms, 3×3×3 k-mesh, 462 bands, k·p interpolation between the k-points): 75 s on 16 vCPUs (AMD EPYC).", "Our DFT code, r²SCAN+rVV10 single point with independent-particle optics (44 atoms, 3×3×3 k-mesh, 1 k-point for the optics, 101 empty bands): 40 s on 16 vCPUs (AMD EPYC).", "Together these used 2.5 vCPU-hours."]}}